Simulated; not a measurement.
{"formula": "Fe2SbI8", "space_group": "Cm", "property": "electric field gradients and quadrupole couplings", "method": {"name": "r²SCAN+U+rVV10 (U = 2.5 eV on Fe)", "program": "dft", "known_error": "In our tests on 74 crystals, none a known magnet or with a U, 83 quadrupole couplings lay typically 10% from the measured ones, but small ones can be far off, and in four salts with nearly degenerate d orbitals Fe's Mössbauer splittings were mostly 1.6 to 3 times too large."}, "notes": ["The gradients are for atoms at rest. Vzz is the tensor's principal value of largest size. A coupling is the size of eQVzz/h, for the isotope's tabulated quadrupole moment Q (Stone, IAEA, INDC(NDS)-0833, 2021). A site's number counts its element's sites in the structure's order.", "Spin–orbit coupling is left out, which can move the gradients at and beside Sb and I. In our tests it moved some heavy elements' by next to nothing, and Bi's in Bi₂Se₃ by over half.", "The gradients are those of the magnetic state, whose order, uneven filling of the orbitals or slight distortion can give a site a gradient or an asymmetry that the structure's symmetry forbids. Where it makes a site's atoms differ, the largest is given. An NQR line leaves out the hyperfine field of that order, which would split it.", "The remaining notes are on the crystal's structure and ground state.", "In our tests on five chlorides and bromides, the gap in r²SCAN with a U was up to 1.5 eV too narrow.", "With spin–orbit coupling a gap in r²SCAN+U+rVV10 is usually too narrow, so it needn't be nearer the real one than the gap without.", "r²SCAN+U+rVV10 can choose the wrong magnetic order, or give one to a crystal that really has none.", "With a U, an order of the d orbitals can distort a crystal far more than it really does."], "caution": "Some of these results are doubtful; see the notes after them.", "structure": {"cell": {"a": 14.837, "b": 8.506, "c": 6.97, "beta": 92.56}, "sites": [["Fe", "2a", 0, 0, 0], ["Fe", "2a", 0.3563, 0, 0.2272], ["Sb", "2a", 0.1747, 0, 0.6205], ["I", "2a", 0.0042, 0, 0.3832], ["I", "2a", 0.3606, 0, 0.8584], ["I", "2a", 0.5188, 0, 0.3436], ["I", "2a", 0.837, 0, 0.8704], ["I", "4b", 0.0989, 0.2417, 0.865], ["I", "4b", 0.2694, 0.2411, 0.3538]], "relaxed_in": "r²SCAN+U+rVV10 (U = 2.5 eV on Fe)", "starting_structure": "a calculated one from the Open Quantum Materials Database"}, "values": {"sites": {"Fe1": {"Vzz_1e21_V_per_m2": 15.7, "asymmetry": 0.66}, "Fe2": {"Vzz_1e21_V_per_m2": -3.03, "asymmetry": 0.76}, "Sb": {"Vzz_1e21_V_per_m2": 2.33, "asymmetry": 0.82, "isotope": "121Sb", "quadrupole_coupling_size_MHz": 30.5, "highest_NQR_line_MHz": 8.32}, "I1": {"Vzz_1e21_V_per_m2": 47.6, "asymmetry": 0.67, "Vzz_axis": "towards a neighbouring Sb", "isotope": "127I", "quadrupole_coupling_size_MHz": 792, "highest_NQR_line_MHz": 221}, "I2": {"Vzz_1e21_V_per_m2": 34.4, "asymmetry": 0.9, "Vzz_axis": "at 28° to its shortest bond (to Fe)", "isotope": "127I", "quadrupole_coupling_size_MHz": 572, "highest_NQR_line_MHz": 154}, "I3": {"Vzz_1e21_V_per_m2": 30.0, "asymmetry": 0.01, "Vzz_axis": "towards a neighbouring Fe", "isotope": "127I", "quadrupole_coupling_size_MHz": 500, "highest_NQR_line_MHz": 150}, "I4": {"Vzz_1e21_V_per_m2": 29.5, "asymmetry": 0.15, "Vzz_axis": "towards a neighbouring Fe", "isotope": "127I", "quadrupole_coupling_size_MHz": 492, "highest_NQR_line_MHz": 147}, "I5": {"Vzz_1e21_V_per_m2": 41.1, "asymmetry": 0.95, "Vzz_axis": "towards a neighbouring Sb", "isotope": "127I", "quadrupole_coupling_size_MHz": 683, "highest_NQR_line_MHz": 182}, "I6": {"Vzz_1e21_V_per_m2": -33.9, "asymmetry": 0.18, "Vzz_axis": "at 90° to its shortest bond (to Fe)", "isotope": "127I", "quadrupole_coupling_size_MHz": 563, "highest_NQR_line_MHz": 168}}}, "ground_state": {"method": "r²SCAN+U+rVV10", "program": "dft", "energy_above_hull_meV_per_atom": 82, "magnetic_order": "antiferromagnetic"}, "notes_on_the_results": {"notes": ["By Löwdin's projections, I1's p orbital along the axis of Vzz holds 1.54 electrons, and the two across it 1.89 each on average; I2's p orbital along the axis of Vzz holds 1.62 electrons, and the two across it 1.84 each on average; I5's p orbital along the axis of Vzz holds 1.54 electrons, and the two across it 1.87 each on average. These counts move charge from anions to cations, so they compare only between sites with like neighbours, and to about 0.03 electron. In our tests such counts followed large changes of a gradient, but not always those of about 10%.", "Where the asymmetry is near 1, Vzz's sign and axis say little.", "The remaining notes are on the crystal's structure and ground state.", "The crystal's relaxation began in space group C2/m with 11 atoms in the primitive cell, and didn't keep that symmetry.", "The electrons with a U may settle in several states, and this is the lowest that a search found in this cell.", "The ground state's band edges weren't searched for again with spin–orbit coupling, so its gap with that may be too wide."]}, "run_times": {"this_property": ["r²SCAN+U+rVV10 single point with electric field gradients (22 atoms, 48 k-points, spin-polarised): 5.5 min on 16 vCPUs (Intel Xeon).", "r²SCAN+U+rVV10 single point (22 atoms, 48 k-points, spin-polarised): 5.5 min on 16 vCPUs (Intel Xeon).", "Together these used 2.9 vCPU-hours."]}}